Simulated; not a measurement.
{"material": "amorphous SiO₂/largely crystalline HfO₂ with an oxide layer of 75% Ga and 25% Sm", "family": "dipole layers between amorphous silica and largely crystalline hafnia", "design": {"dopant": "Ga", "codopant": "Sm", "share": 25}, "added_cations_1e14_per_cm2": {"Ga": 5.44, "Sm": 1.81}, "method": "Learned potentials made this structure. NEP89 quenched the two films, and PET-MAD relaxed them, and then, with every mass set to 25 u, melted the middle of the stack at 5000 K, held it at 3200 K for 4.5 ps, cooled it to 1400 K in 9 ps and then to 100 K, and relaxed it. r²SCAN in our DFT code at 500 eV (PAW, Γ point, dipole correction) then relaxed it for up to 12 steps, towards 0.12 eV/Å. Atoms tagged 0 stayed where the potentials put them, and those tagged 2 moved as one body. The undoped stacks' and crystalline oxides' values were calculated beforehand in our DFT code, with the same PAW files. A threshold shift is the vacuum step of a blank, which is the same stack with a layer of HfO₂, less this stack's. The learned potential is poor for open 4f shells, so it melted Y in place of Sm, and only the DFT relaxation tells the two apart. There Sm is trivalent, with its 4f electrons held in the core, so their levels are left out of the gap.", "check_against_measurements": "This method missed its check: for six elements, differences between mean shifts were 0.32 V off, where 0.25 was allowed and predicting no change gives 0.44. That supports a large change's direction, and not its size. The other quantities are unchecked. No measured shift was compared for Ga. No measured shift was compared for Sm.", "limits": "There is no silicon channel, gate metal or fixed charge, and the layer was put at the interface by hand. The potentials have no explicit long-range electrostatics. PET-MAD's energies favour large dipoles more than r²SCAN's do, so it probably exaggerates differences between layers. The slab's free faces can set its gap. The melt's height is fixed by an assumed volume for each oxide, which the added thickness mostly repeats.", "note": "This is one small glass. Its step scatters from glass to glass by 0.6 to 1.2 V, depending on the layer, so only the mean of many is a prediction. A state's shares are as our DFT code divides it among the atoms, and another division would give other shares.", "caution": "Some of these results are doubtful; see the notes after them.", "zero_of_the_shifts": "The blank only adds HfO₂ to HfO₂, which should shift nothing, yet its vacuum step lies 0.26 ± 0.05 V from that of the stack with no layer, for an unknown cause. So the zero of these shifts is unsure by about that much, and those from the blank were mostly more negative than the measured ones. This layer's mean shift is negative from the blank and positive from the stack with no layer, so the calculation doesn't show which way it moves a threshold.", "threshold_shift_of_all_cells_V": {"mean": -0.118, "standard_error": 0.086, "cells": 127, "mean_from_the_stack_with_no_layer": 0.145}, "left_out_of_the_mean_because": "the gap was under 0.2 eV", "r2SCAN": {"vacuum_step_hafnia_less_silica_eV": -3.059, "slab_gap_eV": 0.033, "highest_filled_state_shares": {"O": 0.95, "Si": 0.04, "Hf": 0.0, "Ga": 0.0, "Sm": 0.0}, "lowest_empty_state_shares": {"O": 0.52, "Si": 0.02, "Hf": 0.13, "Ga": 0.32, "Sm": 0.01}, "threshold_shift_V": 1.218, "largest_force_left_eV_per_angstrom": 0.367, "dopants": {"Ga": {"effective_coordination_number": 4.12, "oxygen_bond_angstrom": 1.897, "share_of_its_oxygens_on_Si": 0.54, "share_of_its_oxygens_on_Hf": 0.62}, "Sm": {"effective_coordination_number": 4.91, "oxygen_bond_angstrom": 2.318, "share_of_its_oxygens_on_Si": 0.8, "share_of_its_oxygens_on_Hf": 0.2}}, "Si_O_Si_bridges": 38, "oxygens_on_one_Si": 21, "O_O_bonds": 0}, "structure_from_the_learned_potentials": {"cell_angstrom": [10.5, 10.5, 29.0], "elements": "O Si O Si O O Si Si O Si O Si O O O O Si O O O O Si Si O O O Si O O O O O Si O O O O Si O O O O Si O O Si Si Si O O O Si O O Si O O O O O O Si Si O O O O O Si Si Si Si O Hf O O Hf O O O Hf Hf O O O Hf O Hf O Hf O O Hf O O O O Hf O O O O O Hf Hf O O Hf Hf O O Hf Hf O Hf O O Hf O O O O O O O O Hf O Hf O Hf O O O O O O Hf O O O Hf Hf Hf O O O Ga Sm O Ga O Sm Ga O O O Ga O O O Ga O Ga", "tags": "00111000011111000101011110011001010101110110101111110011011000000000001111222222211212111121222212111111212122222222212111122221112212121111211111111111111111111111", "positions_angstrom": [[10.264, 2.8, 5.495], [2.263, 7.018, 7.039], [2.69, 4.592, 12.512], [8.081, 0.766, 13.229], [1.251, 5.996, 10.599], [3.798, 2.827, 8.284], [10.419, 5.594, 7.535], [8.931, 3.667, 6.004], [3.517, 6.931, 6.036], [3.916, 5.22, 11.564], [5.011, 1.795, 10.802], [3.897, 2.691, 9.922], [8.049, 4.239, 11.638], [4.189, 2.188, 13.313], [2.628, 7.058, 8.62], [5.298, 7.05, 7.86], [6.586, 6.3, 8.452], [8.594, 8.285, 16.297], [7.691, 7.498, 8.517], [8.897, 6.554, 10.662], [1.378, 5.684, 6.856], [6.242, 5.773, 13.922], [1.949, 6.658, 14.953], [8.974, 2.46, 9.897], [8.275, 9.719, 13.042], [4.754, 1.205, 6.343], [3.985, 2.627, 6.68], [4.53, 10.18, 12.534], [0.401, 0.339, 10.997], [5.816, 10.239, 8.313], [1.142, 0.468, 6.125], [3.198, 7.407, 15.751], [9.658, 3.0, 8.565], [2.273, 5.025, 15.035], [2.437, 2.69, 6.131], [8.961, 1.077, 14.775], [10.167, 6.987, 8.311], [7.618, 5.746, 11.19], [4.216, 4.251, 10.349], [6.447, 9.551, 15.652], [7.506, 3.908, 5.217], [3.668, 6.761, 11.12], [5.06, 1.181, 12.327], [3.308, 9.922, 7.435], [0.164, 3.445, 11.61], [5.055, 7.336, 6.273], [0.593, 9.608, 10.026], [9.077, 7.534, 9.354], [6.509, 5.741, 10.005], [6.557, 1.264, 13.051], [9.614, 8.917, 9.936], [0.108, 1.758, 14.669], [1.452, 8.335, 6.531], [1.031, 9.946, 8.532], [2.302, 7.136, 10.195], [2.493, 2.248, 10.52], [5.306, 8.948, 6.049], [1.752, 8.592, 10.63], [5.036, 5.055, 12.805], [5.923, 6.235, 5.407], [10.247, 4.506, 8.717], [1.723, 9.815, 7.11], [6.281, 4.722, 5.978], [6.855, 5.044, 7.468], [4.933, 3.802, 6.05], [8.547, 2.899, 7.386], [9.44, 5.187, 6.313], [0.447, 2.175, 7.98], [0.943, 2.064, 6.41], [4.836, 10.209, 7.008], [2.018, 0.041, 16.344], [9.092, 3.044, 11.378], [6.204, 1.874, 15.941], [2.4, 9.489, 19.522], [0.567, 6.388, 23.719], [0.562, 8.83, 23.781], [9.316, 2.442, 23.358], [2.313, 6.438, 21.761], [4.062, 6.387, 23.718], [2.314, 1.19, 21.777], [2.313, 7.684, 23.35], [9.639, 5.117, 15.18], [0.477, 5.209, 19.993], [9.313, 9.162, 21.968], [5.552, 7.216, 14.359], [5.816, 2.442, 23.358], [8.413, 0.478, 17.589], [5.675, 1.014, 19.656], [10.293, 5.594, 13.454], [10.39, 8.054, 17.202], [5.81, 6.442, 21.76], [0.399, 4.21, 17.159], [0.566, 5.025, 22.242], [2.314, 3.908, 21.961], [7.565, 8.83, 23.783], [0.564, 3.587, 23.777], [4.059, 10.464, 20.172], [9.314, 7.686, 23.351], [4.056, 5.275, 20.16], [0.63, 10.28, 20.137], [7.76, 5.776, 14.796], [1.023, 1.312, 15.969], [3.477, 10.414, 15.517], [8.918, 7.059, 19.819], [4.064, 10.277, 22.259], [1.246, 7.844, 18.864], [9.317, 6.438, 21.764], [5.78, 3.637, 17.03], [7.565, 10.278, 22.261], [5.816, 3.913, 21.964], [7.565, 1.145, 23.736], [2.314, 2.44, 23.359], [0.564, 10.277, 22.259], [9.318, 3.908, 21.959], [7.567, 5.024, 22.24], [0.567, 1.143, 23.735], [4.062, 8.828, 23.779], [9.508, 4.26, 18.648], [4.065, 1.142, 23.734], [5.686, 10.497, 17.939], [3.702, 7.774, 19.63], [2.087, 7.356, 13.539], [8.005, 3.557, 17.041], [5.815, 9.166, 21.971], [7.568, 3.587, 23.773], [5.815, 1.194, 21.777], [5.813, 7.684, 23.35], [0.504, 6.663, 15.766], [9.352, 0.536, 19.494], [9.248, 8.912, 18.74], [4.064, 5.024, 22.242], [2.313, 9.163, 21.968], [5.567, 2.717, 18.744], [9.315, 1.189, 21.778], [9.441, 6.331, 18.02], [7.562, 6.39, 23.714], [9.693, 2.408, 19.186], [2.285, 6.171, 19.614], [5.538, 7.856, 17.68], [7.144, 7.866, 19.59], [4.063, 3.585, 23.775], [3.851, 3.852, 14.18], [7.234, 9.097, 17.649], [5.446, 6.706, 19.55], [5.505, 5.44, 17.839], [10.07, 3.255, 14.84], [2.853, 5.678, 17.737], [8.046, 1.77, 16.368], [7.616, 8.209, 14.337], [1.087, 1.491, 13.452], [4.394, 6.669, 16.884], [8.923, 1.818, 12.382], [3.842, 8.64, 13.79], [0.883, 5.118, 12.09], [7.08, 6.434, 12.567], [2.434, 0.087, 17.905], [7.963, 5.238, 19.919], [1.216, 1.771, 11.64], [3.718, 3.287, 16.292], [1.066, 9.259, 16.131], [5.547, 4.656, 15.049], [5.209, 0.307, 16.148], [7.471, 0.134, 20.108], [2.177, 4.239, 16.795]]}, "structure_after_r2SCAN": {"cell_angstrom": [10.5, 10.5, 29.0], "elements": "O Si O Si O O Si Si O Si O Si O O O O Si O O O O Si Si O O O Si O O O O O Si O O O O Si O O O O Si O O Si Si Si O O O Si O O Si O O O O O O Si Si O O O O O Si Si Si Si O Hf O O Hf O O O Hf Hf O O O Hf O Hf O Hf O O Hf O O O O Hf O O O O O Hf Hf O O Hf Hf O O Hf Hf O Hf O O Hf O O O O O O O O Hf O Hf O Hf O O O O O O Hf O O O Hf Hf Hf O O O Ga Sm O Ga O Sm Ga O O O Ga O O O Ga O Ga", "tags": "00111000011111000101011110011001010101110110101111110011011000000000001111222222211212111121222212111111212122222222212111122221112212121111211111111111111111111111", "positions_angstrom": [[10.264, 2.8, 5.495], [2.263, 7.018, 7.039], [2.442, 4.639, 12.474], [7.87, 0.873, 13.011], [1.105, 6.095, 10.552], [3.798, 2.827, 8.284], [10.419, 5.594, 7.535], [8.931, 3.667, 6.004], [3.517, 6.931, 6.036], [3.704, 5.195, 11.566], [4.855, 1.912, 10.788], [3.754, 2.754, 9.888], [7.832, 4.274, 11.569], [3.942, 2.251, 13.288], [2.628, 7.058, 8.62], [5.298, 7.05, 7.86], [6.586, 6.3, 8.452], [8.09, 8.44, 15.984], [7.691, 7.498, 8.517], [8.804, 6.572, 10.692], [1.378, 5.684, 6.856], [5.78, 5.937, 13.805], [1.402, 6.612, 14.741], [8.942, 2.477, 9.885], [7.992, 9.866, 12.582], [4.754, 1.205, 6.343], [3.985, 2.627, 6.68], [4.405, 10.278, 12.502], [0.469, 0.359, 11.08], [5.816, 10.239, 8.313], [1.142, 0.468, 6.125], [2.705, 7.437, 15.27], [9.658, 3.0, 8.565], [1.686, 4.976, 14.891], [2.437, 2.69, 6.131], [8.632, 0.981, 14.577], [10.167, 6.987, 8.311], [7.466, 5.801, 11.175], [4.007, 4.343, 10.287], [6.02, 9.84, 15.361], [7.506, 3.908, 5.217], [3.52, 6.799, 11.218], [4.872, 1.304, 12.297], [3.308, 9.922, 7.435], [0.007, 3.666, 11.537], [5.055, 7.336, 6.273], [0.609, 9.666, 10.044], [9.071, 7.531, 9.362], [6.395, 5.769, 9.976], [6.373, 1.465, 12.963], [9.686, 8.874, 9.99], [-0.363, 1.902, 14.568], [1.452, 8.335, 6.531], [1.031, 9.946, 8.532], [2.215, 7.152, 10.152], [2.337, 2.333, 10.48], [5.306, 8.948, 6.049], [1.827, 8.656, 10.682], [4.833, 4.956, 12.785], [5.923, 6.235, 5.407], [10.247, 4.506, 8.717], [1.723, 9.815, 7.11], [6.281, 4.722, 5.978], [6.855, 5.044, 7.468], [4.933, 3.802, 6.05], [8.547, 2.899, 7.386], [9.44, 5.187, 6.313], [0.447, 2.175, 7.98], [0.943, 2.064, 6.41], [4.836, 10.209, 7.008], [1.553, 0.221, 16.135], [8.968, 3.185, 11.318], [5.763, 2.16, 15.712], [1.812, 9.664, 19.296], [-0.024, 6.634, 23.452], [-0.029, 9.076, 23.514], [8.726, 2.688, 23.091], [1.722, 6.683, 21.494], [3.472, 6.633, 23.451], [1.723, 1.436, 21.51], [1.722, 7.929, 23.083], [9.067, 5.192, 15.168], [-0.087, 5.436, 19.77], [8.723, 9.408, 21.7], [5.061, 7.407, 13.943], [5.225, 2.688, 23.091], [7.877, 0.718, 17.315], [5.106, 1.138, 19.379], [9.724, 5.465, 13.413], [9.868, 8.24, 16.908], [5.22, 6.687, 21.493], [-0.146, 4.418, 17.004], [-0.025, 5.27, 21.975], [1.723, 4.154, 21.694], [6.974, 9.076, 23.516], [-0.026, 3.832, 23.51], [3.471, 10.656, 19.925], [8.723, 7.932, 23.084], [3.467, 5.51, 19.911], [0.031, 10.468, 19.887], [7.158, 5.791, 14.754], [0.527, 1.5, 15.885], [2.967, 10.702, 15.311], [8.351, 7.281, 19.514], [3.473, 10.522, 21.992], [0.631, 8.03, 18.628], [8.726, 6.684, 21.497], [5.333, 3.817, 16.961], [6.975, 10.524, 21.994], [5.225, 4.158, 21.696], [6.975, 1.39, 23.468], [1.724, 2.685, 23.092], [-0.027, 10.522, 21.992], [8.727, 4.154, 21.692], [6.977, 5.27, 21.973], [-0.023, 1.388, 23.468], [3.472, 9.074, 23.512], [8.937, 4.437, 18.498], [3.475, 1.388, 23.467], [5.149, 10.688, 17.636], [3.111, 7.993, 19.337], [1.335, 7.049, 13.2], [7.491, 3.782, 16.949], [5.225, 9.412, 21.704], [6.977, 3.833, 23.506], [5.224, 1.44, 21.51], [5.223, 7.93, 23.083], [-0.002, 6.778, 15.576], [8.775, 0.723, 19.195], [8.68, 9.114, 18.42], [3.473, 5.27, 21.975], [1.722, 9.408, 21.701], [5.066, 2.906, 18.638], [8.724, 1.434, 21.511], [8.864, 6.504, 17.739], [6.972, 6.635, 23.446], [9.209, 2.585, 18.962], [1.725, 6.368, 19.293], [5.008, 7.976, 17.254], [6.564, 8.069, 19.276], [3.473, 3.831, 23.508], [3.404, 3.871, 14.177], [6.677, 9.281, 17.28], [4.855, 6.945, 19.233], [5.011, 5.598, 17.734], [9.263, 3.234, 14.92], [2.356, 5.89, 17.44], [7.638, 2.03, 16.058], [7.148, 8.453, 13.942], [0.778, 1.9, 13.449], [4.004, 6.677, 16.385], [8.815, 1.964, 12.333], [3.251, 8.511, 13.0], [0.583, 5.44, 12.141], [6.789, 6.503, 12.47], [1.909, 0.237, 17.706], [7.416, 5.45, 19.702], [1.024, 1.98, 11.607], [3.248, 3.367, 16.221], [0.584, 9.443, 15.882], [4.767, 5.165, 15.121], [4.715, 0.56, 15.801], [6.91, 0.339, 19.858], [1.664, 4.316, 16.698]]}, "notes_on_the_results": {"known_limit": "Where our DFT code holds a lanthanide's 4f shell in the core, it uses pslibrary's PAW files with an added f projector. That projector was set by agreement with VASP, so a repeat in VASP isn't wholly independent. "}, "run_times": ["melt and quench of 2 cells with the learned potential PET-MAD, 64 runs (164 atoms): 2,119 to 5,181 s each on 4 vCPUs (AMD EPYC, Intel Xeon).", "r²SCAN relaxation in our DFT code, 128 runs (164 atoms): 123 to 855 s each on 16 vCPUs (AMD EPYC, Intel Xeon).", "HSE06 single point in our DFT code, 4 runs (164 atoms): 440 to 937 s each on 16 vCPUs (AMD EPYC, Intel Xeon)."]}